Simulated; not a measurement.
{"film": "amorphous silicon oxycarbide with 9% C and no H", "guest": "Sr", "charge": "+2", "method": "Plane-wave PAW DFT in our DFT code, at Γ, in fixed periodic cells with one added atom of the guest. Many starts were proposed by a learned potential, and r²SCAN found every structure here, with a cutoff of 330 eV, coarse grids and a held total spin. Energies are single points at those structures, with a free spin and the program's search for lower electronic states, in r²SCAN, r²SCAN+rVV10 and PBEsol at 570 eV, and in HSE06 and DD-PBE0 at 510 eV. (The cutoffs are smooth, and the program's warnings quote their upper ends, 10% higher.) Another method may prefer another site, spin or path than r²SCAN's. DD-PBE0 is PBE0 with 1/ε∞ of exact exchange, here 0.39. A full shell with a wide gap was tested for a magnetic state only in r²SCAN. There is no spin–orbit coupling, and no thermal or zero-point term. A cell's highest filled and lowest empty Kohn–Sham levels are given where they lie at the guest, shifted for its images, which can put them outside the gap.", "cells": "The film is modelled by 5 periodic cells, with no surface, which were chosen from 12 for a low energy and a wide gap. Each was built from chosen groups, with no dangling bond, by Wooten, Winer and Weaire's bond switching on our own rough springs, at a chosen 2.3 g/cm³, so its chemistry is assumed, and a deposited film has more defects. The learned potential PET-MAD-S 1.6 then relaxed each, with or without a brief anneal, and kept whichever of 50 or more local disturbances lowered it, and r²SCAN+rVV10 relaxed it to zero stress. This record uses 3 of them.", "check_against_measurements": "This film and charge haven't been checked. In the method's main check, which it missed, singly charged ions' barriers in SiO₂ and As₂Se₃ were about a quarter too low. Six looser comparisons were from 56% too low to 31% too high, and four disputed or doubtful measurements were missed by factors of 2 to 9.", "known_errors": "Cells' barriers scatter by a median 21% of their mean. A missed chain leaves a barrier too high, and a missed site too low. Searched twice as hard from another seed, 11 barriers under 2.8 eV moved by a mean of 7% (37% at worst). Higher ones are usually too high: 11 moved by a mean of 12% (39% at worst), mostly downwards. The RPA, at r²SCAN's structures, differed from 113 full shells' barriers by a mean of 4%, and VASP's r²SCAN from 14 barriers by 1%. In cells four times as large, 9 barriers at charge +1 moved by a mean of 1.4%, and 3 other saddles weren't found again. Real films have rarer and deeper traps, and other defects, than a few small cells do.", "film_alone": {"atoms_in_a_cell": {"Si": 42, "C": 10, "O": 64}, "density_g_per_cm3": 2.38, "r²SCAN_permittivity_at_Γ_as_a_median_of_three_cells": {"static": 4.67, "optical": 2.57}, "gap_at_Γ_eV": {"r²SCAN": 5.34, "r²SCAN+rVV10": 5.29, "PBEsol": 4.69, "HSE06": 6.15, "DD-PBE0": 8.11}}, "definitions": "A cell's barrier is the highest top on the lowest chain of hops found that takes the guest from its lowest site to a site at least 10 Å away, and counts from the lowest site. The search, in r²SCAN, pulled the guest from the low sites in many directions, ran elastic bands between some of them, converged the saddles that mattered, and relaxed to both sides of each. The other methods were run only at the first site and r²SCAN's one or two highest tops, so they can miss their own highest. It's that atom's own barrier, with no field and no other defect. The charge is the whole cell's, and the barrier has no correction for its images. The film's strain energy is that of its atoms as they stand, with the guest taken away, over the untouched film. Its lasting change compares the last site with the first, each emptied and relaxed. Two of the film's atoms count as bonded up to 0.33 Å over their covalent radii's sum, unless both are Si, Ge, B or P and they share two or more N, O or C neighbours. A bond is listed as broken or made only if their distance also changes by over 0.5 Å, and a metal's contacts with metals, Si or Ge aren't listed.", "this_charge's_mean_energy_over_the_stablest_at_mid-gap_eV": {"r²SCAN": 0.0, "HSE06": 0.0}, "mean_barrier_eV": {"r²SCAN": 1.28, "r²SCAN+rVV10": 1.34, "PBEsol": 1.26, "HSE06": 1.19, "DD-PBE0": 1.27}, "methods_spread_percent_of_r²SCAN's": 12, "methods_agree_on_the_cells'_order": true, "rates": {"about": "log₁₀ of the rate a second of such a move, from each method's mean barrier, with an assumed prefactor of 10¹³ a second, no field, and the film and the charge unchanged. An error of 0.2 eV is 1.5 powers of ten at 400 °C.", "100 °C": {"r²SCAN": -4.3, "r²SCAN+rVV10": -5.1, "PBEsol": -4.0, "HSE06": -3.1, "DD-PBE0": -4.2, "r²SCAN's_slowest_and_fastest_cells": [-4.8, -3.4]}, "400 °C": {"r²SCAN": 3.4, "r²SCAN+rVV10": 3.0, "PBEsol": 3.6, "HSE06": 4.1, "DD-PBE0": 3.5, "r²SCAN's_slowest_and_fastest_cells": [3.1, 3.9]}}, "by_cell": {"cell 1": {"search": "202 pulls and 7 bands met 20 sites and 8 converged saddles, in 3,811 force calls, until nothing was left to try.", "barrier_eV": {"r²SCAN": 1.31, "r²SCAN+rVV10": 1.36, "PBEsol": 1.26, "HSE06": 1.24, "DD-PBE0": 1.33}, "r²SCAN": {"lowest_site": {"film's_bonds_changed": "none", "neighbours_Å": "O 2.45, O 2.53, O 2.60, O 2.81, O 2.97", "guest's_Bader_charge_e": 1.76, "cell's_moment_μB": 0, "film's_strain_energy_eV": 0.99, "atoms_within_3.6_Å_of_the_guest_xyz": "O 1.15 1.32 -1.72; O 2.26 -1.02 0.53; O -1.82 -1.73 -0.68; O -2.49 0.65 -1.15; O -0.03 2.95 -0.32; Si -3.11 -0.74 -0.50; O 2.77 1.47 0.80; O -3.01 -0.55 1.11; O -1.12 -0.39 -3.07; O 1.34 -3.01 -0.62; O -0.09 2.63 2.30; Si 1.07 2.99 -1.52; Si 3.40 0.01 1.12"}, "highest_top": {"distance_from_the_lowest_site_Å": 4.2, "film's_bonds_changed_since_then": "none", "neighbours_Å": "O 2.53, O 2.59, O 2.69", "guest's_Bader_charge_e": 1.81, "cell's_moment_μB": 0, "film's_strain_energy_eV": 0.98, "atoms_within_3.6_Å_of_the_guest_xyz": "O 0.58 -2.18 1.15; O 2.20 -0.26 1.33; O -0.90 -2.38 -0.86; Si 2.19 -1.93 1.43; O 0.79 0.99 3.11; Si -0.32 -3.32 0.37"}, "hops": [{"top_eV": 1.31, "neighbours_at_the_top_Å": "O 2.53, O 2.59, O 2.69", "next_site_eV": 0.41, "neighbours_there_Å": "O 2.53, O 2.58, O 2.72, O 2.77, O 2.83, O 3.11", "guest_moves_Å": 7.6, "film's_largest_move_Å": 0.3, "lesser_sites_passed": 3}, {"top_eV": 1.27, "neighbours_at_the_top_Å": "O 2.63, O 2.63, O 2.83, O 3.16", "next_site_eV": 0.99, "neighbours_there_Å": "O 2.65, O 2.67, O 2.68, O 2.81, O 2.91, O 2.95, O 3.03, C 3.27", "guest_moves_Å": 5.0, "film's_largest_move_Å": 0.3, "lesser_sites_passed": 1}], "film's_bonds_changed_at_the_end": "none", "lasting_change_in_the_film_eV": 0.0}}, "cell 2": {"search": "180 pulls and 11 bands met 25 sites and 14 converged saddles, in 4,754 force calls, until nothing was left to try.", "barrier_eV": {"r²SCAN": 1.21, "r²SCAN+rVV10": 1.31, "PBEsol": 1.24, "HSE06": 1.09, "DD-PBE0": 1.2}, "r²SCAN": {"lowest_site": {"film's_bonds_changed": "none", "neighbours_Å": "O 2.55, O 2.58, O 2.59, O 2.60, O 2.62, O 2.88, O 2.96", "guest's_Bader_charge_e": 1.73, "cell's_moment_μB": 0, "film's_strain_energy_eV": 1.12, "atoms_within_3.6_Å_of_the_guest_xyz": "O 0.78 1.80 -1.63; O -0.45 -1.40 -2.11; O -0.08 -2.59 0.10; O 2.18 -1.10 0.90; O 1.31 0.96 2.05; O -1.18 1.45 2.19; O -0.79 2.85 0.06; O 2.16 -1.85 -1.50; Si 0.08 0.99 3.15; Si -0.43 -2.93 -1.48; Si 2.57 -0.08 2.14; Si -0.30 3.08 -1.51; O 3.08 1.62 -0.62; O -0.14 -0.60 3.50; Si 2.38 1.65 -2.09"}, "highest_top": {"distance_from_the_lowest_site_Å": 8.1, "film's_bonds_changed_since_then": "none", "neighbours_Å": "O 2.56, O 2.59, O 3.17", "guest's_Bader_charge_e": 1.83, "cell's_moment_μB": 0, "lowest_empty_level": {"over_the_film's_valence_edge_eV": 2.9, "share_on_the_guest": 0.5}, "film's_strain_energy_eV": 0.96, "atoms_within_3.6_Å_of_the_guest_xyz": "O 1.21 0.56 2.19; O -1.11 -2.01 -1.20; O -0.85 2.08 2.23; O 0.66 -1.14 -2.94; O -1.11 -0.32 3.07; Si -0.10 0.98 3.20; Si -0.73 -1.97 -2.84"}, "hops": [{"top_eV": 0.96, "neighbours_at_the_top_Å": "O 2.50, O 2.78, O 2.96, O 3.06, O 3.12", "next_site_eV": 0.77, "neighbours_there_Å": "O 2.47, O 2.56, O 2.58, O 2.69, O 2.92, O 2.92, O 2.98, C 3.26", "guest_moves_Å": 3.3, "film's_largest_move_Å": 0.3}, {"top_eV": 1.16, "neighbours_at_the_top_Å": "O 2.38, O 2.40, O 2.89, O 3.21", "next_site_eV": 0.82, "neighbours_there_Å": "O 2.51, O 2.62, O 2.63, O 3.12", "guest_moves_Å": 5.6, "film's_largest_move_Å": 0.3, "lesser_sites_passed": 1}, {"top_eV": 1.21, "neighbours_at_the_top_Å": "O 2.56, O 2.59, O 3.17", "next_site_eV": 0.68, "neighbours_there_Å": "O 2.60, O 2.63, O 2.67, O 2.70, O 2.79, O 2.88", "guest_moves_Å": 3.7, "film's_largest_move_Å": 0.2}], "film's_bonds_changed_at_the_end": "none", "lasting_change_in_the_film_eV": 0.0}}, "cell 3": {"search": "172 pulls and 9 bands met 19 sites and 8 converged saddles, in 3,839 force calls, until nothing was left to try.", "barrier_eV": {"r²SCAN": 1.32, "r²SCAN+rVV10": 1.36, "PBEsol": 1.29, "HSE06": 1.24, "DD-PBE0": 1.27}, "r²SCAN": {"lowest_site": {"film's_bonds_changed": "none", "neighbours_Å": "O 2.61, O 2.70, O 2.71, O 2.77, O 2.82, O 3.04, O 3.11, O 3.18", "guest's_Bader_charge_e": 1.77, "cell's_moment_μB": 0, "film's_strain_energy_eV": 0.99, "atoms_within_3.6_Å_of_the_guest_xyz": "O -0.27 1.08 -2.36; O 1.82 1.50 -1.30; O -2.16 -0.73 -1.46; O 1.87 1.66 1.21; O -2.04 1.76 0.83; O -0.93 -0.85 2.77; O 2.28 -1.01 -1.85; O -0.06 -1.74 -2.66; O -0.82 3.01 -0.77; Si 2.27 2.53 -0.11; Si 1.26 1.46 -2.87; O 1.46 -0.05 3.14; Si -1.59 -1.24 -2.96"}, "highest_top": {"distance_from_the_lowest_site_Å": 9.6, "film's_bonds_changed_since_then": "none", "neighbours_Å": "O 2.50, O 2.52, O 2.72", "guest's_Bader_charge_e": 1.81, "cell's_moment_μB": 0, "film's_strain_energy_eV": 1.0, "atoms_within_3.6_Å_of_the_guest_xyz": "O -0.72 -1.57 1.81; O 2.05 0.38 1.42; O -1.47 -2.27 -0.33; O -1.51 0.47 2.95; O 3.21 0.28 -0.98; Si -1.36 -2.93 1.17; Si -0.80 -0.96 3.33; O 1.69 3.14 0.05"}, "hops": [{"top_eV": 1.02, "neighbours_at_the_top_Å": "O 2.46, O 2.51, O 2.68, O 2.95, O 3.06", "next_site_eV": 0.55, "neighbours_there_Å": "O 2.48, O 2.49, O 2.52, O 2.71, O 2.88, O 2.92", "guest_moves_Å": 5.1, "film's_largest_move_Å": 0.3}, {"top_eV": 1.29, "neighbours_at_the_top_Å": "O 2.49, O 2.54, O 3.19", "next_site_eV": 1.0, "neighbours_there_Å": "O 2.51, O 2.57, O 2.67, O 2.83, O 2.85", "guest_moves_Å": 4.2, "film's_largest_move_Å": 0.3, "lesser_sites_passed": 2}, {"top_eV": 1.32, "neighbours_at_the_top_Å": "O 2.50, O 2.52, O 2.72", "next_site_eV": 0.73, "neighbours_there_Å": "O 2.58, O 2.66, O 2.68, O 2.77, O 2.87, O 2.91, O 3.00, O 3.16", "guest_moves_Å": 3.7, "film's_largest_move_Å": 0.2}], "film's_bonds_changed_at_the_end": "none", "lasting_change_in_the_film_eV": 0.0}}}, "run_times": ["further relaxations at one charge, in r²SCAN at the searches' cutoff, in our DFT code, 3 runs (117 atoms): 49 to 62 s each on one H100.", "a stretch of the search for hops, in r²SCAN at the searches' cutoff, in our DFT code, 3 runs (117 atoms): 440 to 525 s each on one H100.", "single points in r²SCAN, with the search for lower states, in our DFT code, 6 runs (116 to 117 atoms): 149 to 410 s each on 8 vCPUs (AMD EPYC 9755).", "single points in r²SCAN, then r²SCAN+rVV10, then PBEsol, with the search for lower states, in our DFT code, 9 runs (117 atoms): 77 to 129 s each on 8 vCPUs (AMD EPYC 9755).", "single points in HSE06, then DD-PBE0, with the search for lower states, in our DFT code, 9 runs (117 atoms): 15 to 21 s each on one H100.", "relaxations of the film with the guest taken out, in r²SCAN at the searches' cutoff, in our DFT code, 3 runs (116 atoms): 112 to 168 s each on 4 vCPUs (AMD EPYC 9755).", "bands that could complete a lower chain, in r²SCAN at the searches' cutoff, in our DFT code (117 atoms): 16 s on one H100."]}